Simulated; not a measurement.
{"series": "Guests put into the same voids of amorphous W₃₉Si₂₃N₃₈, in which only the guest changes", "guest": "In", "host": "amorphous W₃₉Si₂₃N₃₈", "what": "One extra In atom, put in turn into each cell's roomiest void and the roomiest that lies 4.5 Å or more from that, and the lowest way that was found out of the place in which it comes to rest. That can be the site of a host atom, which it has pushed away. These are single hops, often uphill or with neighbours moving too, and not a path across the film.", "method": "Plane-wave PAW DFT in our DFT code, in neutral cells at the host's own lattice, with a Gaussian smearing of 0.1 eV and no vibrational terms. r²SCAN relaxed the atoms to about 0.025 eV/Å, and ran climbing-image elastic bands to 0.06, at the one k-point (¼, ¼, ¼) and without the program's default test that a top has only one unstable direction. Its energies are single points with a search for lower electronic states, on a shifted 2×2×2 mesh, with a smooth cutoff centred on 510 eV, and are extrapolated to no smearing. PBEsol and RPBE have the same structures, scaled to the host's volume in that functional, with no relaxation or search of their own, so a very low barrier can come out negative. They start from r²SCAN's state, or for a foreign guest from V to Ni afresh, with a moment on it.", "search": "The learned potential PET-MAD-S 1.6 let the guest fall, up to six times, to any lower state that it found within 2 Å or behind a barrier under 0.3 eV. It then pulled it in up to 16 directions until it rested in a well 2 Å or more away, and relaxed up to six of those paths. r²SCAN ran up to four of the lowest. From r²SCAN's start, another learned potential then made bands to up to 32 points around the guest, and r²SCAN ran up to three of the lowest. Where r²SCAN met a lower start, both searches proposed again from there, for up to six rounds in all. r²SCAN's lowest band from the last start that moves the guest 1.8 Å or more is given, with any that ends in a well preferred.", "definitions": "The solution energy is the cell's with the guest, less the host's and that of an atom of the guest's element. Where the host relaxed to a lower state once the guest was taken out, that state is the reference (host_settled_by_eV). The barrier is the path's top over its start, and the top over the element is the sum of those two. Any settling of the glass along the path counts in its top and end. An element's reference is its crystal, relaxed in each functional: body-centred tetragonal In. A rate is (kT/h) exp(−barrier/kT), with that prefactor assumed, for a guest that is already at the start. It ignores the hop back, and so is no rate of diffusion. Neighbours lie within 0.45 Å of the sum of the two covalent radii. Charges and volumes are Bader's, and are null where the program warned of unstable basins at or beside the guest, and for Be, whose charges proved erratic. Moments are Hirshfeld's, and in a host that is otherwise no magnet a small one on the cell alone may be an artefact. atoms_near lists those within 3.6 Å of the guest, by their x, y and z from it in Å. band is at the one k-point, and gives each image's distance of the guest from its start in Å, and its energy in eV. Of the other bands, an unfinished one was usually stopped as too high, so its top is no saddle, and one to no well ends under 0.05 eV below its top. band's_warnings are the program's own codes. estimated_change_at_a_relaxed_volume_eV comes from the pressures and the bulk modulus, and isn't included in any value.", "lab_check": "This missed its check. It rests on three loose measurements of Cu's activation energy, with a mark of 25% on average. The last probably includes the energy of solution, and our mean top over the element is 58% under it. We found no value that we could use for amorphous Ta–N, Ta–Si–N, Ti–Si–N, W–N or a carbide. In 32 scored cases in metallic glasses the same barrier was on average 53% off, and too low in all. So these single hops' barriers and rates shouldn't be taken for those of long-range diffusion. No solution energy was checked.", "known_errors": "Sites differ, so in nitrides and carbides a case's mean solution energy has a standard error of about 0.24 eV (34% of its typical size), and its mean barrier one of 0.23 eV (18%). In other hosts those are 0.16 eV (26%) and 0.18 eV (16%). A missed path leaves a barrier too high, and a missed site leaves a solution energy too high and usually its barrier too low. A settling of the glass that no run exposed counts as binding, and leaves a solution energy too low. The later rounds of the search lowered the first round's top by over 0.1 eV in 161 of 791 voids. In 5% of hops the motion across the top is chiefly the host's, so the barrier of the guest's own step may differ. In 15 cases, a search twice as hard from another seed moved 90 solution energies by a mean of 0.24 eV (31% of their mean size): 22 down and 14 up by over 0.1 eV, and at worst by 2.0. It moved 88 barriers by a mean of 0.29 eV (22% of their mean size): 22 down and 24 up by over 0.1 eV, and at worst by 2.5. It moved those 15 cases' mean barriers by a mean of 0.16 eV (12% of their mean size). Going from the one k-point to the mesh moved 1309 barriers of voids and vacancies by a mean of 0.05 eV (5% of their mean size), and a 3×3×3 mesh then moved 16 voids' barriers by a mean of 0.02 eV (1% of their mean size). VASP's r²SCAN, on the same structures, differed from 23 barriers by a mean of 0.005 eV (0.5% of their mean size). The test of a top's order left 13 voids' barriers unchanged, 12 of them in metallic glasses. Three more, in trial cells of nitrides, gave no comparison, as the repeat found a lower start. No larger cell was tried.", "the_host": {"cells": "3 periodic cells with no surface, chosen from four or five for a low energy and no strong Bragg peak, though so small a cell can be partly ordered or demixed. Learned potentials quenched them from the melt (NEP89, under 1 GPa, at about 7 and 30 K/ps), with springs to keep hot anions from pairing. The learned PET-MAD-S 1.6 annealed each briefly and kept whichever of 330 or more local disturbances, swaps of unlike atoms among them, lowered it, and r²SCAN relaxed it to about zero stress. Such a glass can still settle further, and a deposited film can be more porous, less pure or crystalline.", "atoms_in_a_cell": {"N": 43, "Si": 26, "W": 43}, "in_r²SCAN_without_spin": {"density_g_cm3": 10.99, "one_cell's_rough_bulk_modulus_GPa": 190, "states_at_the_Fermi_level_per_eV_and_atom": 0.27, "mean_Bader_charges_e": {"N": -1.89, "Si": 1.61, "W": 0.91}}}, "over_the_voids": {"solution_energy_eV": {"count": 6, "mean": {"r²SCAN": 0.76, "PBEsol": 0.5, "RPBE": 1.02}, "r²SCAN's_range": [0.29, 1.32], "r²SCAN's_standard_error": 0.16, "methods'_agreement_beyond_0.05_eV": {"on_each_member's_sign": {"agree": 5, "disagree": 0, "too_close_to_tell": 1}, "on_each_pair's_order": {"agree": 11, "disagree": 4}}}, "barrier_eV": {"count": 6, "mean": {"r²SCAN": 2.59, "PBEsol": 2.55, "RPBE": 2.33}, "r²SCAN's_range": [0.71, 6.05], "r²SCAN's_standard_error": 0.84, "methods'_agreement_beyond_0.05_eV": {"on_each_member's_sign": {"agree": 6, "disagree": 0}, "on_each_pair's_order": {"agree": 14, "disagree": 0, "too_close_to_tell": 1}}}, "top_over_the_element_eV": {"count": 6, "mean": {"r²SCAN": 3.36, "PBEsol": 3.05, "RPBE": 3.35}, "r²SCAN's_range": [1.19, 6.43], "r²SCAN's_standard_error": 0.8, "methods'_agreement_beyond_0.05_eV": {"on_each_member's_sign": {"agree": 6, "disagree": 0}, "on_each_pair's_order": {"agree": 15, "disagree": 0}}}}, "voids": [{"cell": 1, "barrier_eV": {"PBEsol": 2.01, "RPBE": 1.81}, "end_over_start_eV": {"PBEsol": 1.45, "RPBE": 1.22}, "log10_of_the_hop's_rate_per_s": {"100 °C": {"r²SCAN": -16.1, "PBEsol": -14.3, "RPBE": -11.6, "spread": 4.5}, "400 °C": {"r²SCAN": -2.9, "PBEsol": -1.9, "RPBE": -0.4, "spread": 2.5}}, "in_r²SCAN": {"start's_distance_from_the_void_Å": 0.9, "at_the_start": {"neighbours": {"N": {"count": 2, "shortest_Å": 2.3, "mean_Å": 2.4}, "Si": {"count": 1, "shortest_Å": 2.64, "mean_Å": 2.64}, "W": {"count": 6, "shortest_Å": 2.85, "mean_Å": 3.02}}, "charge_e": 0.65, "volume_Å³": 17.1, "moment_μB": 0.0}, "host_atoms_displaced_over_1_Å_at_the_start": {"W": 1}, "rise_in_the_cell's_pressure_on_insertion_GPa": 2.65, "estimated_change_at_a_relaxed_volume_eV": {"solution_energy": -0.22, "barrier": -0.32}, "at_the_top": {"neighbours": {"N": {"count": 1, "shortest_Å": 2.07, "mean_Å": 2.07}, "Si": {"count": 1, "shortest_Å": 2.57, "mean_Å": 2.57}, "W": {"count": 5, "shortest_Å": 2.69, "mean_Å": 2.91}}, "charge_e": 0.61, "volume_Å³": 17.5, "moment_μB": 0.0, "atoms_near": "N 1.60 -0.22 1.28; Si -2.00 0.06 -1.61; W -1.64 -2.13 -0.18; W -1.27 2.26 -0.77; N -0.19 -2.34 -1.77; W -2.78 0.36 0.91; W 1.20 -2.44 1.17; Si 0.95 2.89 0.21; N 2.38 1.87 -0.52; Si 2.85 0.90 0.84; W 0.73 1.50 2.79; W -0.32 1.55 -3.15; W -1.33 -1.92 2.73"}, "moving_most_across_the_top": "the guest", "at_the_end": {"neighbours": {"N": {"count": 1, "shortest_Å": 2.15, "mean_Å": 2.15}, "Si": {"count": 1, "shortest_Å": 2.81, "mean_Å": 2.81}, "W": {"count": 7, "shortest_Å": 2.74, "mean_Å": 2.89}}, "charge_e": 0.45, "volume_Å³": 16.4, "moment_μB": 0.0}, "jump_Å": 2.3, "neighbours_left_behind": 3, "other_atoms_that_moved_over_1_Å": ["W 2.1", "W 1.8"], "band": [[0.0, 0.0], [0.1, 0.15], [0.2, 0.9], [0.3, 1.55], [0.2, 1.07], [0.4, 1.64], [1.3, 2.17], [1.9, 1.96], [2.3, 1.66]], "other_bands'_tops_eV": ["2.17", "2.53", "2.15 (to no well)", "3.59 (unfinished)", "4.83 (unfinished)"], "proposed_paths_that_gave_no_band": 1, "moved_with_spin": false, "rise_in_the_cell's_pressure_from_start_to_top_GPa": 1.75}}, {"cell": 1, "doubts": ["Some of these results are doubtful; see the notes after them."], "solution_energy_eV": {"r²SCAN": 0.29, "PBEsol": 0.18, "RPBE": 0.67}, "barrier_eV": {"r²SCAN": 0.9, "PBEsol": 0.85, "RPBE": 0.79}, "top_over_the_element_eV": {"r²SCAN": 1.19, "PBEsol": 1.03, "RPBE": 1.46}, "end_over_start_eV": {"r²SCAN": 0.18, "PBEsol": 0.16, "RPBE": 0.11}, "log10_of_the_hop's_rate_per_s": {"100 °C": {"r²SCAN": 0.8, "PBEsol": 1.4, "RPBE": 2.3, "spread": 1.5}, "400 °C": {"r²SCAN": 6.4, "PBEsol": 6.8, "RPBE": 7.3, "spread": 0.9}}, "host_settled_by_eV": {"r²SCAN": 0.08}, "in_r²SCAN": {"start's_distance_from_the_void_Å": 1.6, "at_the_start": {"neighbours": {"N": {"count": 2, "shortest_Å": 2.16, "mean_Å": 2.27}, "Si": {"count": 2, "shortest_Å": 2.6, "mean_Å": 2.76}, "W": {"count": 1, "shortest_Å": 2.76, "mean_Å": 2.76}}, "charge_e": 0.73, "volume_Å³": 19.3, "moment_μB": 0.0, "atoms_near": "N -0.29 0.63 2.04; N 0.97 -2.01 0.84; Si 1.59 0.78 -1.90; W -1.43 -0.75 -2.23; Si 1.12 -2.53 -0.98; N -0.40 2.88 0.48; Si -1.85 -0.23 2.34; Si 0.18 2.32 2.03; N -1.47 1.42 -2.50; Si 2.37 -1.42 1.69; N 3.19 -0.51 0.41; N -1.45 -1.96 2.30; Si -0.05 -3.01 1.78; N -3.29 -0.05 -1.28"}, "host_atoms_displaced_over_1_Å_at_the_start": {"N": 1}, "rise_in_the_cell's_pressure_on_insertion_GPa": 1.49, "estimated_change_at_a_relaxed_volume_eV": {"solution_energy": -0.13, "barrier": -0.04}, "at_the_top": {"neighbours": {"N": {"count": 2, "shortest_Å": 2.15, "mean_Å": 2.26}, "Si": {"count": 3, "shortest_Å": 2.67, "mean_Å": 2.83}, "W": {"count": 1, "shortest_Å": 2.75, "mean_Å": 2.75}}, "charge_e": 0.77, "volume_Å³": 19.3, "moment_μB": 0.0}, "moving_most_across_the_top": "Si, 3.7 Å from the guest", "at_the_end": {"neighbours": {"N": {"count": 3, "shortest_Å": 2.22, "mean_Å": 2.27}, "Si": {"count": 2, "shortest_Å": 2.76, "mean_Å": 2.78}, "W": {"count": 3, "shortest_Å": 2.73, "mean_Å": 3.11}}, "charge_e": 0.95, "volume_Å³": 17.6, "moment_μB": 0.0}, "jump_Å": 1.99, "neighbours_left_behind": 2, "other_atoms_that_moved_over_1_Å": ["Si 1.2"], "band": [[0.0, 0.0], [0.2, 0.23], [0.2, 0.92], [0.3, 0.41], [0.7, 0.34], [1.1, 0.29], [1.6, 0.23], [2.0, 0.13]], "other_bands'_tops_eV": ["6.05 (unfinished)", "1.52 (unfinished)"], "moved_with_spin": false, "rise_in_the_cell's_pressure_from_start_to_top_GPa": 0.32}, "notes_on_the_results": {"doubts": ["The motion across the top is chiefly that of other atoms, so the barrier of the hopping atom's own step may differ."]}}, {"cell": 2, "solution_energy_eV": {"r²SCAN": 0.75, "PBEsol": 0.67, "RPBE": 1.15}, "barrier_eV": {"r²SCAN": 1.72, "PBEsol": 1.58, "RPBE": 1.4}, "top_over_the_element_eV": {"r²SCAN": 2.48, "PBEsol": 2.25, "RPBE": 2.55}, "end_over_start_eV": {"r²SCAN": 1.64, "PBEsol": 1.5, "RPBE": 1.3}, "log10_of_the_hop's_rate_per_s": {"100 °C": {"r²SCAN": -10.4, "PBEsol": -8.4, "RPBE": -6.0, "spread": 4.4}, "400 °C": {"r²SCAN": 0.3, "PBEsol": 1.3, "RPBE": 2.7, "spread": 2.4}}, "in_r²SCAN": {"start's_distance_from_the_void_Å": 0.3, "at_the_start": {"neighbours": {"N": {"count": 3, "shortest_Å": 2.14, "mean_Å": 2.33}, "Si": {"count": 2, "shortest_Å": 2.55, "mean_Å": 2.75}, "W": {"count": 1, "shortest_Å": 3.36, "mean_Å": 3.36}}, "charge_e": 1.19, "volume_Å³": 16.3, "moment_μB": 0.0, "cell's_moment_μB": 0.6, "atoms_near": "N 0.03 0.45 -2.09; N 1.50 0.43 1.67; Si 0.03 -2.54 0.27; N 0.35 2.52 -0.38; N -2.64 -0.69 0.06; Si 0.85 -0.97 2.64; N -1.77 1.94 1.37; Si -2.84 1.02 0.37; Si -1.46 1.16 -2.57; Si -0.45 2.96 1.06; Si 0.87 -0.71 -3.05; N -0.83 -1.08 2.99; Si 3.05 -0.55 1.22; W 1.29 2.23 -2.15; N -2.64 1.71 -1.26; N 2.39 -0.96 -2.26; Si -2.54 -2.06 1.26; Si 1.99 2.11 2.00"}, "host_atoms_displaced_over_1_Å_at_the_start": {}, "rise_in_the_cell's_pressure_on_insertion_GPa": 1.0, "estimated_change_at_a_relaxed_volume_eV": {"solution_energy": -0.03, "barrier": -0.14}, "at_the_top": {"neighbours": {"N": {"count": 3, "shortest_Å": 2.26, "mean_Å": 2.33}, "Si": {"count": 4, "shortest_Å": 2.5, "mean_Å": 2.78}, "W": {"count": 2, "shortest_Å": 2.83, "mean_Å": 2.83}}, "charge_e": 0.91, "volume_Å³": 16.4, "moment_μB": 0.0}, "moving_most_across_the_top": "N, 2.4 Å from the guest", "at_the_end": {"neighbours": {"N": {"count": 3, "shortest_Å": 2.32, "mean_Å": 2.39}, "Si": {"count": 3, "shortest_Å": 2.51, "mean_Å": 2.73}, "W": {"count": 2, "shortest_Å": 2.76, "mean_Å": 2.79}}, "charge_e": 0.84, "volume_Å³": 16.4, "moment_μB": 0.0}, "jump_Å": 2.58, "neighbours_left_behind": 4, "other_atoms_that_moved_over_1_Å": [], "band": [[0.0, 0.0], [0.5, 0.24], [1.1, 0.62], [1.7, 0.77], [2.2, 1.08], [2.4, 1.76], [2.6, 1.69]], "other_bands'_tops_eV": ["1.76", "2.92 (unfinished)", "3.43 (unfinished)"], "moved_with_spin": false, "rise_in_the_cell's_pressure_from_start_to_top_GPa": 1.58}}, {"cell": 2, "solution_energy_eV": {"r²SCAN": 0.82, "PBEsol": 0.51, "RPBE": 1.12}, "barrier_eV": {"r²SCAN": 4.04, "PBEsol": 3.93, "RPBE": 3.67}, "top_over_the_element_eV": {"r²SCAN": 4.86, "PBEsol": 4.45, "RPBE": 4.79}, "end_over_start_eV": {"PBEsol": 2.07, "RPBE": 1.87}, "log10_of_the_hop's_rate_per_s": {"100 °C": {"r²SCAN": -41.6, "PBEsol": -40.2, "RPBE": -36.7, "spread": 4.9}, "400 °C": {"r²SCAN": -17.1, "PBEsol": -16.3, "RPBE": -14.4, "spread": 2.7}}, "in_r²SCAN": {"start's_distance_from_the_void_Å": 1.0, "at_the_start": {"neighbours": {"N": {"count": 2, "shortest_Å": 2.23, "mean_Å": 2.3}, "Si": {"count": 1, "shortest_Å": 2.68, "mean_Å": 2.68}, "W": {"count": 6, "shortest_Å": 2.68, "mean_Å": 2.94}}, "charge_e": 0.69, "volume_Å³": 15.8, "moment_μB": 0.0, "atoms_near": "N -0.91 1.34 1.53; N -1.78 -0.33 -1.55; Si -1.32 1.44 -1.82; W 1.61 -1.35 -1.66; N 1.11 -1.28 2.08; N 1.18 2.61 0.14; W -0.43 -2.48 1.41; W 0.24 0.30 2.93; W -1.00 -2.40 -1.41; W 1.15 2.07 -1.82; Si -2.54 1.59 0.92; W 2.60 -1.68 0.66; N -2.37 2.27 -0.67; N 1.98 0.40 -2.82; W 0.20 3.08 1.79; N -3.49 0.14 0.76; W 3.06 1.83 0.28"}, "host_atoms_displaced_over_1_Å_at_the_start": {}, "rise_in_the_cell's_pressure_on_insertion_GPa": 1.23, "estimated_change_at_a_relaxed_volume_eV": {"solution_energy": -0.04, "barrier": -0.23}, "at_the_top": {"neighbours": {"N": {"count": 3, "shortest_Å": 2.22, "mean_Å": 2.39}, "Si": {"count": 2, "shortest_Å": 2.72, "mean_Å": 2.76}, "W": {"count": 5, "shortest_Å": 2.53, "mean_Å": 2.78}}, "charge_e": 0.59, "volume_Å³": 15.8, "moment_μB": 0.0}, "moving_most_across_the_top": "W, 2.7 Å from the guest", "at_the_end": {"neighbours": {"N": {"count": 1, "shortest_Å": 2.57, "mean_Å": 2.57}, "Si": {"count": 3, "shortest_Å": 2.55, "mean_Å": 2.64}, "W": {"count": 6, "shortest_Å": 2.69, "mean_Å": 3.04}}, "charge_e": 0.45, "volume_Å³": 16.4, "moment_μB": 0.0}, "jump_Å": 3.22, "neighbours_left_behind": 6, "other_atoms_that_moved_over_1_Å": ["W 1.9"], "band": [[0.0, 0.0], [0.3, 0.27], [1.0, 1.56], [1.5, 2.95], [2.0, 4.15], [2.5, 3.11], [2.9, 2.42], [3.2, 2.1]], "other_bands'_tops_eV": ["4.15", "5.23 (unfinished)", "5.59 (unfinished)"], "moved_with_spin": false, "rise_in_the_cell's_pressure_from_start_to_top_GPa": 2.08}}, {"cell": 3, "solution_energy_eV": {"r²SCAN": 0.38, "PBEsol": 0.03, "RPBE": 0.88}, "barrier_eV": {"r²SCAN": 6.05, "PBEsol": 6.16, "RPBE": 5.57}, "top_over_the_element_eV": {"r²SCAN": 6.43, "PBEsol": 6.18, "RPBE": 6.45}, "end_over_start_eV": {"r²SCAN": 4.81, "PBEsol": 4.71, "RPBE": 4.3}, "log10_of_the_hop's_rate_per_s": {"100 °C": {"r²SCAN": -68.8, "PBEsol": -70.3, "RPBE": -62.4, "spread": 7.9}, "400 °C": {"r²SCAN": -32.1, "PBEsol": -32.9, "RPBE": -28.6, "spread": 4.3}}, "in_r²SCAN": {"start's_distance_from_the_void_Å": 1.6, "at_the_start": {"neighbours": {"N": {"count": 3, "shortest_Å": 2.11, "mean_Å": 2.3}, "Si": {"count": 1, "shortest_Å": 2.93, "mean_Å": 2.93}, "W": {"count": 3, "shortest_Å": 2.88, "mean_Å": 3.1}}, "charge_e": 1.01, "volume_Å³": 18.1, "moment_μB": 0.0, "atoms_near": "N -0.02 -1.06 -1.83; N -1.66 1.59 -0.29; N -1.26 -0.53 2.06; W 0.59 -0.13 2.81; Si -0.55 2.57 -1.30; W 1.70 2.04 1.36; N 2.45 0.07 1.87; Si 0.46 -2.67 -1.67; N 0.57 3.21 -0.10; N 0.86 -2.36 2.20; Si -2.16 2.28 1.32; W 2.55 1.10 -2.01; N 1.59 -3.01 -0.49; N 3.27 -0.72 -0.85; Si -3.18 1.09 -1.07; Si -2.17 -1.99 1.99"}, "host_atoms_displaced_over_1_Å_at_the_start": {"W": 2}, "rise_in_the_cell's_pressure_on_insertion_GPa": 0.39, "estimated_change_at_a_relaxed_volume_eV": {"solution_energy": 0.0, "barrier": -0.26}, "at_the_top": {"neighbours": {"N": {"count": 2, "shortest_Å": 2.02, "mean_Å": 2.22}, "Si": {"count": 1, "shortest_Å": 2.5, "mean_Å": 2.5}, "W": {"count": 5, "shortest_Å": 2.54, "mean_Å": 2.95}}, "charge_e": 0.82, "volume_Å³": 14.9, "moment_μB": 0.0, "atoms_near": "N 0.05 -1.85 -0.80; N -2.40 0.31 -0.03; Si -1.54 1.76 -0.90; W 0.20 2.32 1.02; N -0.39 -1.09 2.32; N -0.82 0.91 -2.29; W 1.94 -1.74 -0.21; W 0.89 0.61 2.96; W -2.30 -0.10 2.15; Si 1.46 -1.77 2.27; Si -1.15 -2.98 -0.45; W 2.84 1.31 -1.10; Si 2.73 1.67 1.35; Si -3.21 -0.99 -0.88; Si 0.56 1.55 -3.18; N 3.48 -0.61 -0.67"}, "moving_most_across_the_top": "the guest", "at_the_end": {"neighbours": {"N": {"count": 1, "shortest_Å": 2.17, "mean_Å": 2.17}, "Si": {"count": 2, "shortest_Å": 2.81, "mean_Å": 2.81}, "W": {"count": 5, "shortest_Å": 2.7, "mean_Å": 2.86}}, "charge_e": 0.57, "volume_Å³": 16.3, "moment_μB": 0.0}, "jump_Å": 3.67, "neighbours_left_behind": 5, "other_atoms_that_moved_over_1_Å": ["W 1.8", "Si 1.6", "N 1.4", "Si 1.3", "W 1.3", "W 1.2"], "band": [[0.0, 0.0], [0.2, 0.61], [0.9, 2.24], [1.9, 4.53], [2.7, 5.98], [3.6, 5.57], [3.7, 4.82]], "other_bands'_tops_eV": ["4.17 (to no well)"], "moved_with_spin": false, "rise_in_the_cell's_pressure_from_start_to_top_GPa": 3.02}}, {"cell": 3, "solution_energy_eV": {"r²SCAN": 1.32, "PBEsol": 0.95, "RPBE": 1.37}, "barrier_eV": {"r²SCAN": 0.71, "PBEsol": 0.77, "RPBE": 0.74}, "top_over_the_element_eV": {"r²SCAN": 2.04, "PBEsol": 1.72, "RPBE": 2.11}, "end_over_start_eV": {"r²SCAN": 0.37, "PBEsol": 0.47, "RPBE": 0.44}, "log10_of_the_hop's_rate_per_s": {"100 °C": {"r²SCAN": 3.2, "PBEsol": 2.5, "RPBE": 2.9, "spread": 0.7}, "400 °C": {"r²SCAN": 7.8, "PBEsol": 7.4, "RPBE": 7.6, "spread": 0.4}}, "in_r²SCAN": {"start's_distance_from_the_void_Å": 1.2, "at_the_start": {"neighbours": {"N": {"count": 2, "shortest_Å": 2.29, "mean_Å": 2.33}, "Si": {"count": 2, "shortest_Å": 2.79, "mean_Å": 2.82}, "W": {"count": 4, "shortest_Å": 2.67, "mean_Å": 2.82}}, "charge_e": 0.76, "volume_Å³": 15.7, "moment_μB": 0.0}, "host_atoms_displaced_over_1_Å_at_the_start": {"N": 2, "Si": 1, "W": 1}, "rise_in_the_cell's_pressure_on_insertion_GPa": 3.01, "estimated_change_at_a_relaxed_volume_eV": {"solution_energy": -0.21, "barrier": 0.05}, "at_the_top": {"neighbours": {"N": {"count": 2, "shortest_Å": 2.2, "mean_Å": 2.21}, "Si": {"count": 3, "shortest_Å": 2.76, "mean_Å": 2.82}, "W": {"count": 4, "shortest_Å": 2.65, "mean_Å": 2.98}}, "charge_e": 0.89, "volume_Å³": 15.7, "moment_μB": 0.0, "atoms_near": "N 0.38 -0.78 2.02; N 0.01 1.98 0.99; W 0.17 -1.54 -2.15; Si -1.20 2.49 -0.12; Si 2.30 -0.36 -1.54; N -0.46 2.25 -1.70; N -2.49 1.41 0.10; W 1.00 -2.54 0.93; Si -0.98 0.85 -2.60; W -0.61 1.13 2.81; Si -1.37 -1.46 2.37; W 2.61 -0.84 1.79; Si 1.65 2.63 1.10; N -1.05 -2.83 1.31; N 0.94 -3.13 -0.96; Si -1.97 -2.39 -1.65; W -2.95 0.56 1.88; W 1.91 2.06 -2.25"}, "moving_most_across_the_top": "the guest", "at_the_end": {"neighbours": {"N": {"count": 2, "shortest_Å": 2.23, "mean_Å": 2.38}, "Si": {"count": 2, "shortest_Å": 2.74, "mean_Å": 2.8}, "W": {"count": 6, "shortest_Å": 2.74, "mean_Å": 2.94}}, "charge_e": 0.53, "volume_Å³": 16.9, "moment_μB": 0.0}, "jump_Å": 2.36, "neighbours_left_behind": 4, "other_atoms_that_moved_over_1_Å": ["Si 2.0", "Si 1.4", "W 1.3"], "band": [[0.0, 0.0], [0.1, 0.2], [0.2, 0.42], [0.5, 0.36], [0.6, 0.01], [0.7, 0.25], [0.9, 0.45], [1.6, 0.67], [2.1, 0.43], [2.4, 0.22]], "other_bands'_tops_eV": ["0.67", "2.02 (unfinished)", "5.27 (unfinished)"], "moved_with_spin": false, "rise_in_the_cell's_pressure_from_start_to_top_GPa": -0.35}}], "run_times": ["a search for paths on the learned potential PET-MAD-S 1.6 (113 atoms): 4,188 s on 16 vCPUs (Intel Xeon).", "r²SCAN relaxations and elastic bands in our DFT code, for a guest in a void, 14 runs (113 atoms): 25 to 169 s each on one H100.", "searches for saddles and their ends with a learned potential, and not DFT, 8 runs (113 atoms): 15 to 114 s each on one shared H100.", "a search for paths on the learned potential PET-MAD-S 1.6 (113 atoms): 1,858 s on 4 vCPUs (Intel Xeon).", "searches for lower electronic states, and single points in r²SCAN, PBEsol and RPBE, in our DFT code, 8 runs (112 to 113 atoms): 30 to 108 s each on one H100.", "r²SCAN relaxation of an element's crystal in our DFT code (1 atoms): 19 s on 8 vCPUs (AMD EPYC).", "PBEsol relaxation of an element's crystal in our DFT code (1 atoms): 16 s on 8 vCPUs (AMD EPYC).", "RPBE relaxation of an element's crystal in our DFT code (1 atoms): 20 s on 8 vCPUs (AMD EPYC).", "searches for lower electronic states, and single points in r²SCAN, PBEsol and RPBE, in our DFT code, 2 runs (112 atoms): 32 s each on one H200."]}